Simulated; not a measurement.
{"formula": "C11H18Cl2N4OZn", "space_group": "P-1", "property": "relaxed structure and formation energy", "method": {"name": "r²SCAN+rVV10", "program": "dft", "known_error": "On molecular and organic crystals with hydrogen in our tests, none with a Hubbard U, it put 14 formation energies 0.1 eV per atom below their measured enthalpies, and made volumes 5% too small, on average. Its competing phases and elements may have used any of our builds. Put on one zero, their energies agreed within 0.13 meV per atom in nine of ten, but about one magnetic run in fifty ended in another state."}, "notes": ["The hull is built from a list of measured and predicted phases of these elements, in the same method. Most of those were relaxed by a learned potential and then loosely by DFT, which in a few left the potential's cell as it was.", "The formation energy leaves out zero-point energy, which matters with so much hydrogen, and in our tests those of compounds rich in N–H bonds lay 0.06 to 0.19 eV per atom below their measured enthalpies.", "The cohesive energy is relative to free atoms, and not to free molecules.", "An organic compound can lie far above the hull and still keep, since its bonds change only over high barriers.", "The groups are judged by their atoms' distances, and leave out bonds to metals.", "A label such as N1 counts that element's sites, in the structure's order.", "The formation energy is relative to N₂ molecules, H₂ molecules, hcp Zn, graphite, O₂ molecules and Cl₂ molecules.", "Our list of phases has no other structure of this formula, so none was compared.", "In a crystal of molecules, the gap in r²SCAN+rVV10 was typically 35 to 45% narrower than by G₀W₀ in our tests."], "values": {"formation_energy_eV_per_atom": -0.294, "energy_above_hull_meV_per_atom": 139, "cohesive_energy_eV_per_atom": 4.43, "band_gap_eV": 4.66, "gap_is_direct": true, "least_direct_gap_eV": 4.66, "density_g_per_cm3": 1.69, "volume_Å3_per_atom": 9.54, "magnetic_order": "none", "covalent_groups_of_non_metals_per_formula_unit": {"C11H16N4": 1, "H2O": 1}, "dimensions_of_bonding": 0, "is_polar": false, "nearest_neighbours_Å": {"H–O": 0.97, "N–H": 1.02, "H–C": 1.09, "N–C": 1.34, "C–C": 1.39, "N–Zn": 2.01, "Zn–Cl": 2.22, "H–Cl": 2.25}, "neighbours": {"N1 and N3": "1 C at 1.34 Å, 1 N at 1.35 Å (C–N–N 106°) and 1 Zn at 2.01 Å", "N2 and N4": "1 H at 1.02 to 1.03 Å, 1 C at 1.34 to 1.35 Å and 1 N at 1.35 Å (C–N–N 112°)", "H1, H2, H3, H4, H7, H8, H9, H10, H12, H13, H14, H15, H16 and H17": "1 C at 1.09 to 1.10 Å", "H5 and H18": "1 N at 1.02 to 1.03 Å, facing 1 O at 1.81 to 1.86 Å (N–H···O 166 to 170°)", "H6": "1 O at 0.97 Å, facing 1 Cl at 2.25 Å (O–H···Cl 150°)", "H11": "1 O at 0.97 Å, facing 1 Cl at 2.47 Å (O–H···Cl 140°)", "Zn": "2 N at 2.01 Å (105° apart) and 2 Cl at 2.22 and 2.26 Å [ZnN₂Cl₂ tetrahedron, angles 104 to 118°]", "C1, C7, C9 and C11": "3 H at 1.09 to 1.10 Å and 1 C at 1.48 to 1.49 Å", "C2, C4, C6 and C10": "1 N at 1.34 to 1.35 Å and 2 C at 1.39 to 1.49 Å", "C3 and C8": "3 C at 1.39 to 1.50 Å", "C5": "2 H at 1.09 Å (106° apart) and 2 C at 1.50 Å (C–C–C 115°)", "O": "2 H at 0.97 Å (106° apart)", "Cl1": "1 H at 2.25 Å (bonded to another atom) and 1 Zn at 2.26 Å", "Cl2": "1 Zn at 2.22 Å"}, "lowest_mixture_of_other_formulas": [{"formula": "NH4Cl", "space_group": "P-43m", "share_of_atoms": 0.27, "formation_energy_eV_per_atom": -0.706, "structure_is_from": "the Materials Project"}, {"formula": "C", "share_of_atoms": 0.27}, {"formula": "Zn2(NH3)2(NH2)3Cl", "space_group": "P2_12_12", "share_of_atoms": 0.18, "formation_energy_eV_per_atom": -0.512, "structure_is_from": "OQMD"}, {"formula": "CH4", "space_group": "I-43m", "share_of_atoms": 0.135, "formation_energy_eV_per_atom": -0.258, "structure_is_from": "the Materials Project"}, {"formula": "NH3·H2O", "space_group": "Pbca", "share_of_atoms": 0.126, "formation_energy_eV_per_atom": -0.675}, {"formula": "ZnO", "space_group": "P6_3mc", "share_of_atoms": 0.018, "formation_energy_eV_per_atom": -1.665, "structure_is_from": "the Materials Project"}], "energy_above_that_mixture_meV_per_atom": 139}, "structure": {"cell": {"a": 8.431, "b": 9.374, "c": 9.487, "alpha": 84.89, "beta": 80.39, "gamma": 72.82}, "sites": [["N", "2i", 0.0508, 0.1626, 0.3526], ["N", "2i", 0.1113, 0.8142, 0.6629], ["N", "2i", 0.2746, 0.3691, 0.197], ["N", "2i", 0.4274, 0.3923, 0.1736], ["H", "2i", 0.0513, 0.5581, 0.7973], ["H", "2i", 0.0567, 0.5128, 0.6192], ["H", "2i", 0.0894, 0.3703, 0.7566], ["H", "2i", 0.0651, 0.8176, 0.22], ["H", "2i", 0.1459, 0.8243, 0.7592], ["H", "2i", 0.1597, 0.8206, 0.9743], ["H", "2i", 0.2044, 0.1248, 0.6594], ["H", "2i", 0.2461, 0.2642, 0.5339], ["H", "2i", 0.2634, 0.8302, 0.2402], ["H", "2i", 0.3146, 0.0762, 0.4865], ["H", "2i", 0.2782, 0.9188, 0.9181], ["H", "2i", 0.3308, 0.4797, 0.9019], ["H", "2i", 0.3763, 0.4283, 0.7219], ["H", "2i", 0.4297, 0.8135, 0.6091], ["H", "2i", 0.4466, 0.8, 0.422], ["H", "2i", 0.4621, 0.6381, 0.5365], ["H", "2i", 0.4547, 0.297, 0.8561], ["H", "2i", 0.467, 0.6909, 0.8624], ["Zn", "2i", 0.2319, 0.1708, 0.1878], ["C", "2i", 0.0182, 0.4844, 0.7318], ["C", "2i", 0.0516, 0.1773, 0.4921], ["C", "2i", 0.1131, 0.7898, 0.4343], ["C", "2i", 0.1645, 0.4997, 0.2365], ["C", "2i", 0.172, 0.7679, 0.2775], ["C", "2i", 0.2137, 0.7855, 0.5379], ["C", "2i", 0.2123, 0.1592, 0.5462], ["C", "2i", 0.2493, 0.6079, 0.2385], ["C", "2i", 0.3979, 0.7578, 0.526], ["C", "2i", 0.4183, 0.5343, 0.1965], ["C", "2i", 0.428, 0.415, 0.8223], ["O", "2i", 0.2624, 0.8213, 0.91], ["Cl", "2i", 0.1124, 0.1726, -0.0083], ["Cl", "2i", 0.475, 0.0001, 0.2056]], "relaxed_in": "r²SCAN+rVV10", "before_relaxation": {"source": "a measured one from the Crystallography Open Database", "space_group": "P-1", "cell": {"a": 8.555, "b": 9.539, "c": 9.572, "alpha": 85.75, "beta": 79.84, "gamma": 73.51}, "sites": [["N", "2i", 0.0541, 0.1644, 0.3584], ["N", "2i", 0.106, 0.8136, 0.6566], ["N", "2i", 0.2752, 0.3672, 0.1973], ["N", "2i", 0.4269, 0.3909, 0.1774], ["H", "2i", 0.042, 0.557, 0.794], ["H", "2i", 0.052, 0.501, 0.646], ["H", "2i", 0.073, 0.395, 0.772], ["H", "2i", 0.078, 0.8021, 0.2268], ["H", "2i", 0.136, 0.82, 0.733], ["H", "2i", 0.19, 0.824, 0.951], ["H", "2i", 0.197, 0.14, 0.648], ["H", "2i", 0.242, 0.257, 0.54], ["H", "2i", 0.252, 0.815, 0.2406], ["H", "2i", 0.292, 0.095, 0.501], ["H", "2i", 0.292, 0.894, 0.906], ["H", "2i", 0.351, 0.467, 0.895], ["H", "2i", 0.379, 0.441, 0.734], ["H", "2i", 0.414, 0.803, 0.599], ["H", "2i", 0.43, 0.799, 0.434], ["H", "2i", 0.448, 0.659, 0.53], ["H", "2i", 0.456, 0.316, 0.84], ["H", "2i", 0.483, 0.678, 0.85], ["Zn", "2i", 0.2334, 0.1693, 0.1897], ["C", "2i", 0.0144, 0.487, 0.7412], ["C", "2i", 0.0514, 0.1808, 0.4972], ["C", "2i", 0.1114, 0.7866, 0.4296], ["C", "2i", 0.1669, 0.4966, 0.2329], ["C", "2i", 0.1725, 0.7618, 0.2734], ["C", "2i", 0.2082, 0.7847, 0.5324], ["C", "2i", 0.21, 0.1635, 0.5517], ["C", "2i", 0.2504, 0.6037, 0.2362], ["C", "2i", 0.3904, 0.7577, 0.5218], ["C", "2i", 0.4165, 0.5313, 0.1989], ["C", "2i", 0.4305, 0.4179, 0.8187], ["O", "2i", 0.2662, 0.8235, 0.8986], ["Cl", "2i", 0.1108, 0.1678, 0.0002], ["Cl", "2i", 0.4697, 0.001, 0.2089]]}}, "measured": ["Measured at 120 K: a = 8.555 Å, b = 9.539 Å, c = 9.572 Å, α = 85.75°, β = 79.84° and γ = 73.51° (Mondal et al., Crystal Growth & Design, 2009; COD 4509145). The relaxed volume is 4.3% smaller. In the measured cell, the relaxed fractional coordinates put every atom but H within 0.11 Å of its measured place, and every H within 0.32 Å. A measured place of H is often rough, above all where it was found with X-rays, which hardly see H and put it too near the atom that it is bonded to."], "notes_on_the_results": {"notes": ["DFT reaches this structure both by itself and after a learned potential has taken the relaxation's first steps. No distortion of lower symmetry was looked for, except any that an order of spins or orbitals brings, so the crystal may be unstable against one.", "The strongest bonds, judged by their lengths, form separate Zn₂C₂₂N₈H₃₂Cl₄ and H₂O groups, and the shortest contact between those is H–O at 1.81 Å. Between atoms other than H it is N–O at 2.82 Å.", "No moments survive from a start with parallel spins.", "The band gap is direct, at the zone-boundary point k = (0.5, 0, 0). Here k is in the reciprocal axes of the conventional cell."]}, "run_times": {"relaxation_and_ground_state": ["The learned potential PET-MAD, first guess at the structure, which DFT may not use (74 atoms): 72 s on 4 vCPUs (AMD EPYC).", "r²SCAN+rVV10 single point, 2 runs (74 atoms, 18 k-points, spin-polarised): 24 to 30 s each on 16 vCPUs (Intel Xeon).", "r²SCAN+rVV10 relaxation, 4 runs (74 atoms): from 28 s (12 k-points, 12 steps) to 43 s (18 k-points, 12 steps) on 16 vCPUs (Intel Xeon), summing to 2.3 min.", "r²SCAN+rVV10 single point with band energies, 3 runs (74 atoms, 18 k-points): from 17 s (bands at 30 k-points) to 64 s (bands at 69 k-points) on 16 vCPUs (Intel Xeon), summing to 1.9 min.", "Together these used 86 vCPU-minutes."]}}